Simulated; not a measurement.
{"formula": "CrSnO(BO3)", "space_group": "Pnma", "property": "lattice thermal conductivity", "of": {"temperature_K": 300}, "method": {"name": "the phonons' Boltzmann equation with three-phonon, four-phonon and isotope scattering but none by spins, and wave-like tunnelling between branches, on forces from r²SCAN+U", "program": "The DFT code, phono3py 4.13 and FourPhonon 1.3, with our own scripts for the force constants", "known_error": "In our test of r²SCAN near 300 K on 44 crystals that are bonded in three dimensions, it lay typically 13% above single crystals' measured values and 50% above polycrystals', and one in ten was off by a factor of 2. None of those was a metal or a magnet, or held hydrogen."}, "notes": ["The crystal is taken as perfectly ordered, and any mixing of its elements on one kind of site, as in a solid solution, would usually lower the conductivity, and greatly if their masses differ widely.", "The conductivity is a mean over directions, for the perfect lattice as it is at 0 K, whether or not that survives to this temperature.", "The force constants were fitted to the forces in 50 randomly displaced supercells, with Born charges found by perturbation theory with PBEsol+U, on the crystal as relaxed in that, with a U of 2.8 eV on Cr.", "The forces are those of the antiferromagnetic state that was calculated, at 0 K. Heat that the spins carry is left out, and so is their scattering of phonons. That scattering would lower the lattice's part, above all where the spins are disordered. In our test at 300 K, MnF₂, MnO and MnTe, and NiO and Fe₂O₃ with a U, came out at 0.7 to 1.4 times their measured conductivities, but Cr₂O₃ at 3.4 times.", "The strongest bonds set the cubic forces' share, which says little of a loosely held atom.", "The carriers' medians are weighted by the heat that each mode carries, and that of the free path needn't be the product of the other two. These medians follow whichever modes still carry the heat, so more scattering can raise them.", "Branches are counted from the lowest at each wavevector.", "The phonons' mesh has 175 wavevectors, and a listed mode's share of the heat is that of all its equivalent wavevectors together. The modes nearest Γ also stand for the longer waves that the mesh misses, so their shares, and those of the lowest frequencies, depend on the mesh.", "Tunnelling between branches is in the conductivity, and is left out of the shares of the heat and of the medians.", "An element's sites are numbered in the order in which the structure lists them.", "The heat capacity and the diffusivity too are the vibrations' alone.", "Wavevectors q are in the reciprocal axes of the conventional cell.", "The values leave out spin–orbit coupling.", "The remaining notes are on the crystal's structure and ground state.", "In our tests on oxides, the gap in r²SCAN with a U missed measured ones by 0.5 eV on average, and was about as often too wide as too narrow.", "r²SCAN+U can choose the wrong magnetic order, or give one to a crystal that really has none."], "structure": {"cell": {"a": 7.255, "b": 5.869, "c": 7.888}, "sites": [["Cr", "4a", 0, 0, 0], ["Sn", "4c", 0.092, 0.25, 0.3607], ["B", "4c", 0.2792, 0.25, 0.7705], ["O", "4c", 0.1642, 0.25, 0.9091], ["O", "4c", 0.3978, 0.25, 0.3676], ["O", "8d", 0.162, 0.5469, 0.2012]], "relaxed_in": "r²SCAN+U (U = 1 eV on Cr)", "starting_structure": "a guess, made by putting other elements into another crystal's structure, and relaxing or resizing it with learned potentials"}, "values": {"conductivity_W_per_m_K": 9.7, "conductivity_by_axis_W_per_m_K": {"a": 7.7, "b": 12, "c": 9.1}, "isotopically_pure_conductivity_W_per_m_K": 9.9, "conductivity_in_100_nm_grains_W_per_m_K": 4.6, "conductivity_by_axis_within_one_100_nm_grain_W_per_m_K": {"a": 3.8, "b": 6.0, "c": 4.1}, "frequency_below_which_heat_is_carried_in_100_nm_grains_cm-1": {"50%": 70, "90%": 237}, "percent_of_heat_by_the_lowest_three_branches_in_100_nm_grains": 68, "lattice_thermal_diffusivity_mm2_per_s": 4.2, "isochoric_heat_capacity_MJ_per_m3_K": 2.3, "heat_carriers": {"median_free_path_nm": 120, "median_speed_km_per_s": 3.2, "median_lifetime_ps": 35, "percent_of_heat_capacity_that_carries_half_the_heat": 0.55}, "frequency_below_which_heat_is_carried_cm-1": {"50%": 53, "90%": 145}, "percent_of_heat_by_frequency_cm-1": {"0 to 50": 42, "50 to 75": 36, "75 to 100": 9, "100 to 125": 2, "125 to 150": 1, "150 to 175": 3, "175 to 200": 1, "200 to 225": 1, "over 225": 5}, "percent_of_heat_by_branch": {"1": 34, "2": 29, "3": 22, "4": 2, "5": 1, "6": 0, "7 to 84": 13}, "modes_that_carry_the_most_heat": [{"branch": 3, "at": "q = (0, 0, 1/5)", "equivalent_wavevectors": 2, "frequency_cm-1": 43, "speed_km_per_s": 4.8, "lifetime_ps": 76, "percent_of_heat": 4.7}, {"branch": 1, "at": "q = (1/5, 1/7, 1/5)", "equivalent_wavevectors": 8, "frequency_cm-1": 43, "speed_km_per_s": 3.3, "lifetime_ps": 51, "percent_of_heat": 4.7}, {"branch": 3, "at": "q = (0, 1/7, 0)", "equivalent_wavevectors": 2, "frequency_cm-1": 52, "speed_km_per_s": 5.8, "lifetime_ps": 48, "percent_of_heat": 4.1}, {"branch": 1, "at": "q = (0, 1/7, 1/5)", "equivalent_wavevectors": 4, "frequency_cm-1": 36, "speed_km_per_s": 3.1, "lifetime_ps": 91, "percent_of_heat": 4.0}, {"branch": 2, "at": "q = (0, 0, 1/5)", "equivalent_wavevectors": 2, "frequency_cm-1": 35, "speed_km_per_s": 3.9, "lifetime_ps": 91, "percent_of_heat": 3.8}, {"branch": 2, "at": "q = (0, 1/7, 0)", "equivalent_wavevectors": 2, "frequency_cm-1": 35, "speed_km_per_s": 4.1, "lifetime_ps": 85, "percent_of_heat": 3.7}, {"branch": 2, "at": "q = (1/5, 0, 1/5)", "equivalent_wavevectors": 4, "frequency_cm-1": 48, "speed_km_per_s": 3.2, "lifetime_ps": 66, "percent_of_heat": 3.3}, {"branch": 1, "at": "q = (1/5, 0, 0)", "equivalent_wavevectors": 2, "frequency_cm-1": 36, "speed_km_per_s": 3.6, "lifetime_ps": 82, "percent_of_heat": 3.3}], "heat_capacity_weighted_anharmonic_linewidth_percent_of_frequency": 1.2, "cubic_forces_at_classical_thermal_displacements_percent_of_harmonic": 13, "four_phonon_percent_of_heat_carrying_phonons_scattering": 4, "tunnelling_percent_of_conductivity": 3}, "ground_state": {"method": "r²SCAN+U", "program": "dft", "energy_above_hull_meV_per_atom": 0, "magnetic_order": "antiferromagnetic"}, "notes_on_the_results": {"notes": ["The conductivity would be 4% higher without four-phonon scattering, and unchanged in the relaxation-time approximation.", "Our own correction for the longest sound waves, which phono3py's mesh samples poorly, gives 21% of the conductivity.", "The grains' walls are taken to scatter every phonon. The conductivity in grains includes 0.28 W/(m K) of tunnelling, which was calculated again with the walls' scattering added to the modes' widths. The values by axis within one grain include tunnelling.", "By the fitted force constants, the lowest optical mode at Γ is 87 cm⁻¹, moving the atoms mostly along a, with 90% of its kinetic energy on Sn; and the lowest mode of the waves that double the cell, at q = (1/2, 0, 1/2), is 55 cm⁻¹, with 46% of its kinetic energy on Sn, 27% on Cr and 25% on O (11% on O3). A mode can be low because its atoms are heavy, so these shares needn't show which atom is held most loosely.", "A separate calculation of its harmonic spectrum, by frozen waves, found no imaginary mode at its own wavevectors."]}, "run_times": {"this_property": ["Drawing of randomly displaced supercells: 2 s on 4 vCPUs (Intel Xeon).", "r²SCAN+U single point, 54 runs (spin-polarised): from 13 s (112 atoms, 2 k-points) to 1.7 min (140 atoms, 2×2×2 k-mesh) on 16 vCPUs (AMD EPYC), summing to 34 min.", "PBEsol+U single point (28 atoms, 36 k-points, spin-polarised): 22 s on 4 vCPUs (AMD EPYC).", "PBEsol+U single point (28 atoms, 120 k-points, spin-polarised): 22 s on 16 vCPUs (AMD EPYC).", "PBEsol+U relaxation (28 atoms, 36 k-points, spin-polarised, 6 steps): 17 s on 16 vCPUs (AMD EPYC).", "PBEsol+U single point with band energies, 5 runs (28 atoms, 120 k-points, spin-polarised): from 22 s (bands at 15 k-points) to 40 s (bands at 73 k-points) on 16 vCPUs (AMD EPYC), summing to 2.3 min.", "PBEsol+U DFPT permittivity and Born charges with their ground state (28 atoms, 48 k-points, further k-points of its own for the field's response, spin-polarised): 72 s on 16 vCPUs (AMD EPYC).", "phono3py and FourPhonon, phonon Boltzmann transport with three-phonon scattering and randomly sampled four-phonon processes, after a fit of force constants to given forces (28 atoms, 175 three-phonon q-points): 6.5 min on 16 vCPUs (AMD EPYC).", "Together these used 12 vCPU-hours."]}}